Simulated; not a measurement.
{"material": "amorphous Zn₀.₉Hf₀.₁O₁.₁ on 4H-SiC", "family": "amorphous insulators on GaN and silicon carbide", "design": {"channel": "4H-SiC", "host": "Zn", "guest": "Hf", "share": 0.1, "nitrogen": 0}, "what": "one periodic stack of amorphous Zn₀.₉Hf₀.₁O₁.₁ and 4H-SiC(0001), with two interfaces", "formula": "Hf6Zn54C120H24O78Si120", "method": "Quenched from the melt with the learned potential PET-MAD, and partly relaxed in r²SCAN with the channel's inner planes held. The barriers use this stack's line-up, HSE06 edges for the channel, and dielectric-dependent PBE0 edges for the vibrating glass. The channel is two mirrored halves, whose backs are capped with hydrogen and face each other across a gap.", "check_against_measurements": {"summary": "Barriers for holes were compared with 18 photoemission values from three groups, mostly of simple oxides on GaN. A change of insulator within one group's values was 0.63 eV off, against 1.03 eV for predicting no change, but among the metal oxides alone it was hardly better than predicting no change. Barriers for electrons failed the same check (1.6 eV off, no better than no change), and oxynitrides, the interface's own dipole and the other properties are unchecked.", "properties": {"barrier for holes": {"bar": "missed, with an error in a change of 0.63 eV, where 0.5 was allowed and predicting no change gives 1.03", "least_change_taken_as_resolved": "0.65 eV"}}, "failed": {"barrier for electrons": "an error in a change of 1.63 eV, against a bar of 0.50 and 1.60 for predicting no change"}}, "known_limit": "Against 12 measured cases on GaN and SiC, ten of this method's conduction edges were within about 0.8 eV, as often high as low. MgO's was about 3 eV too low, and that of an oxide of Al and Ti 1.5 eV too high. So a change in the barrier for electrons between insulators was no better than predicting none.", "caveats": ["By our own rule, a cell is partly crystallised if its cations' strongest Bragg peak is over half a perfect crystal's. Glassy ones have 0.15 to 0.4 of it, and some lie between.", "The hybrid's gaps of these glasses can miss those of real films by about 2 eV either way. Silica's is 9.9 eV against a measured 8.9 (Afanas'ev and Stesmans, 2000), and MgO's barriers on GaN are 2.3 eV for holes and 0.1 for electrons, against a measured 1.2 and 2.8 (Supardan and colleagues, 2019)."], "quench_ps": 14.4, "partly_crystallised": false, "strongest_bragg_peak_of_the_cations": 0.208, "barriers_ev": {"electrons": -1.499, "holes": 1.741}, "r2scan_gap_at_one_k_point_ev": 1.61, "largest_force_left_ev_angstrom": 0.086, "structure_from_learned_potential": {"lattice_angstrom": [[9.228, 5.328, 0.0], [-9.228, 5.328, 0.0], [0.0, 0.0, 46.98]], "sites_fractional": [["Si", 0.0028, 0.5018, 0.5826], ["Si", 0.167, 0.8367, 0.5852], ["Si", 0.0021, 0.0026, 0.5847], ["Si", 0.1689, 0.3378, 0.5829], ["Si", 0.3331, 0.6677, 0.5835], ["Si", 0.3359, 0.1705, 0.5831], ["Si", 0.5028, 0.5027, 0.5829], ["Si", 0.6679, 0.837, 0.5826], ["Si", 0.5008, 0.0024, 0.5837], ["Si", 0.6677, 0.3369, 0.5835], ["Si", 0.8342, 0.6685, 0.583], ["Si", 0.8339, 0.1676, 0.5842], ["C", 0.1679, 0.6705, 0.5702], ["C", 0.3342, 0.0022, 0.5705], ["C", 0.1679, 0.169, 0.5704], ["C", 0.3359, 0.5025, 0.5698], ["C", 0.5004, 0.8359, 0.57], ["C", 0.5017, 0.3361, 0.5696], ["C", 0.6681, 0.6693, 0.5697], ["C", 0.8359, 0.0029, 0.5704], ["C", 0.6679, 0.1693, 0.5707], ["C", 0.8346, 0.5021, 0.57], ["C", 0.0007, 0.8356, 0.5707], ["C", 0.0004, 0.3336, 0.5698], ["Si", 0.167, 0.6678, 0.5301], ["Si", 0.3332, 0.0, 0.5301], ["Si", 0.1666, 0.1668, 0.53], ["Si", 0.3337, 0.5004, 0.5297], ["Si", 0.4998, 0.8338, 0.5299], ["Si", 0.5002, 0.3336, 0.5296], ["Si", 0.6668, 0.6671, 0.5296], ["Si", 0.8341, 0.0007, 0.53], ["Si", 0.6669, 0.1671, 0.5301], ["Si", 0.8335, 0.5003, 0.5298], ["Si", 0.0002, 0.8338, 0.5302], ["Si", 0.9998, 0.333, 0.5298], ["C", 0.1667, 0.5, 0.5164], ["C", 0.3333, 0.8333, 0.5164], ["C", 0.1667, 1.0, 0.5164], ["C", 0.3333, 0.3333, 0.5164], ["C", 0.5, 0.6667, 0.5164], ["C", 0.5, 0.1667, 0.5164], ["C", 0.6667, 0.5, 0.5164], ["C", 0.8333, 0.8333, 0.5164], ["C", 0.6667, 1.0, 0.5164], ["C", 0.8333, 0.3333, 0.5164], ["C", 0.0, 0.6667, 0.5164], ["C", 0.0, 0.1667, 0.5164], ["Si", 0.1667, 0.5, 0.4761], ["Si", 0.3333, 0.8333, 0.4761], ["Si", 0.1667, 1.0, 0.4761], ["Si", 0.3333, 0.3333, 0.4761], ["Si", 0.5, 0.6667, 0.4761], ["Si", 0.5, 0.1667, 0.4761], ["Si", 0.6667, 0.5, 0.4761], ["Si", 0.8333, 0.8333, 0.4761], ["Si", 0.6667, 1.0, 0.4761], ["Si", 0.8333, 0.3333, 0.4761], ["Si", 0.0, 0.6667, 0.4761], ["Si", 0.0, 0.1667, 0.4761], ["C", 0.1667, 0.6667, 0.4627], ["C", 0.3333, 0.0, 0.4627], ["C", 0.1667, 0.1667, 0.4627], ["C", 0.3333, 0.5, 0.4627], ["C", 0.5, 0.8333, 0.4627], ["C", 0.5, 0.3333, 0.4627], ["C", 0.6667, 0.6667, 0.4627], ["C", 0.8333, 0.0, 0.4627], ["C", 0.6667, 0.1667, 0.4627], ["C", 0.8333, 0.5, 0.4627], ["C", 0.0, 0.8333, 0.4627], ["C", 0.0, 0.3333, 0.4627], ["Si", 0.1667, 0.6667, 0.4225], ["Si", 0.3333, 0.0, 0.4225], ["Si", 0.1667, 0.1667, 0.4225], ["Si", 0.3333, 0.5, 0.4225], ["Si", 0.5, 0.8333, 0.4225], ["Si", 0.5, 0.3333, 0.4225], ["Si", 0.6667, 0.6667, 0.4225], ["Si", 0.8333, 0.0, 0.4225], ["Si", 0.6667, 0.1667, 0.4225], ["Si", 0.8333, 0.5, 0.4225], ["Si", 0.0, 0.8333, 0.4225], ["Si", 0.0, 0.3333, 0.4225], ["C", 1.0, 0.5, 0.4092], ["C", 0.1667, 0.8333, 0.4092], ["C", 0.0, 0.0, 0.4092], ["C", 0.1667, 0.3333, 0.4092], ["C", 0.3333, 0.6667, 0.4092], ["C", 0.3333, 0.1667, 0.4092], ["C", 0.5, 0.5, 0.4092], ["C", 0.6667, 0.8333, 0.4092], ["C", 0.5, 1.0, 0.4092], ["C", 0.6667, 0.3333, 0.4092], ["C", 0.8333, 0.6667, 0.4092], ["C", 0.8333, 0.1667, 0.4092], ["Si", 1.0, 0.5, 0.3689], ["Si", 0.1667, 0.8333, 0.3689], ["Si", 0.0, 0.0, 0.3689], ["Si", 0.1667, 0.3333, 0.3689], ["Si", 0.3333, 0.6667, 0.3689], ["Si", 0.3333, 0.1667, 0.3689], ["Si", 0.5, 0.5, 0.3689], ["Si", 0.6667, 0.8333, 0.3689], ["Si", 0.5, 1.0, 0.3689], ["Si", 0.6667, 0.3333, 0.3689], ["Si", 0.8333, 0.6667, 0.3689], ["Si", 0.8333, 0.1667, 0.3689], ["C", 0.1667, 0.6667, 0.3555], ["C", 0.3333, 0.0, 0.3555], ["C", 0.1667, 0.1667, 0.3555], ["C", 0.3333, 0.5, 0.3555], ["C", 0.5, 0.8333, 0.3555], ["C", 0.5, 0.3333, 0.3555], ["C", 0.6667, 0.6667, 0.3555], ["C", 0.8333, 0.0, 0.3555], ["C", 0.6667, 0.1667, 0.3555], ["C", 0.8333, 0.5, 0.3555], ["C", 0.0, 0.8333, 0.3555], ["C", 0.0, 0.3333, 0.3555], ["H", 0.1667, 0.6667, 0.3327], ["H", 0.3333, 0.0, 0.3327], ["H", 0.1667, 0.1667, 0.3327], ["H", 0.3333, 0.5, 0.3327], ["H", 0.5, 0.8333, 0.3327], ["H", 0.5, 0.3333, 0.3327], ["H", 0.6667, 0.6667, 0.3327], ["H", 0.8333, 0.0, 0.3327], ["H", 0.6667, 0.1667, 0.3327], ["H", 0.8333, 0.5, 0.3327], ["H", 0.0, 0.8333, 0.3327], ["H", 0.0, 0.3333, 0.3327], ["Si", 0.9977, 0.5007, 0.9995], ["Si", 0.1662, 0.8344, 0.9998], ["Si", 0.9983, 0.0023, 0.0002], ["Si", 0.167, 0.3354, 0.9998], ["Si", 0.332, 0.6673, 0.9994], ["Si", 0.3313, 0.1669, 0.9995], ["Si", 0.4983, 0.5013, 0.9993], ["Si", 0.665, 0.8338, 0.0005], ["Si", 0.5016, 0.0006, 0.9995], ["Si", 0.6624, 0.3346, 0.9994], ["Si", 0.8325, 0.6676, 0.0003], ["Si", 0.8333, 0.1714, 0.0012], ["C", 0.1649, 0.6674, 0.0128], ["C", 0.3336, 0.0005, 0.0125], ["C", 0.166, 0.1679, 0.0134], ["C", 0.3331, 0.5018, 0.0129], ["C", 0.4983, 0.8335, 0.0135], ["C", 0.4971, 0.3341, 0.0129], ["C", 0.6654, 0.6669, 0.0133], ["C", 0.832, 0.0023, 0.0134], ["C", 0.665, 0.1688, 0.0132], ["C", 0.8311, 0.4996, 0.0132], ["C", 0.0002, 0.8353, 0.0131], ["C", 0.0008, 0.3364, 0.0134], ["Si", 0.1663, 0.6668, 0.0533], ["Si", 0.3334, 1.0, 0.0533], ["Si", 0.1667, 0.167, 0.0535], ["Si", 0.3334, 0.5004, 0.0533], ["Si", 0.4995, 0.8332, 0.0535], ["Si", 0.4995, 0.3335, 0.0533], ["Si", 0.6662, 0.6664, 0.0535], ["Si", 0.8332, 0.0004, 0.0537], ["Si", 0.6662, 0.167, 0.0535], ["Si", 0.8329, 0.4997, 0.0534], ["Si", 0.0003, 0.8337, 0.0535], ["Si", 0.0003, 0.3341, 0.0536], ["C", 0.1667, 0.5, 0.0669], ["C", 0.3333, 0.8333, 0.0669], ["C", 0.1667, 1.0, 0.0669], ["C", 0.3333, 0.3333, 0.0669], ["C", 0.5, 0.6667, 0.0669], ["C", 0.5, 0.1667, 0.0669], ["C", 0.6667, 0.5, 0.0669], ["C", 0.8333, 0.8333, 0.0669], ["C", 0.6667, 1.0, 0.0669], ["C", 0.8333, 0.3333, 0.0669], ["C", 0.0, 0.6667, 0.0669], ["C", 0.0, 0.1667, 0.0669], ["Si", 0.1667, 0.5, 0.1072], ["Si", 0.3333, 0.8333, 0.1072], ["Si", 0.1667, 1.0, 0.1072], ["Si", 0.3333, 0.3333, 0.1072], ["Si", 0.5, 0.6667, 0.1072], ["Si", 0.5, 0.1667, 0.1072], ["Si", 0.6667, 0.5, 0.1072], ["Si", 0.8333, 0.8333, 0.1072], ["Si", 0.6667, 1.0, 0.1072], ["Si", 0.8333, 0.3333, 0.1072], ["Si", 0.0, 0.6667, 0.1072], ["Si", 0.0, 0.1667, 0.1072], ["C", 0.1667, 0.6667, 0.1206], ["C", 0.3333, 0.0, 0.1206], ["C", 0.1667, 0.1667, 0.1206], ["C", 0.3333, 0.5, 0.1206], ["C", 0.5, 0.8333, 0.1206], ["C", 0.5, 0.3333, 0.1206], ["C", 0.6667, 0.6667, 0.1206], ["C", 0.8333, 0.0, 0.1206], ["C", 0.6667, 0.1667, 0.1206], ["C", 0.8333, 0.5, 0.1206], ["C", 0.0, 0.8333, 0.1206], ["C", 0.0, 0.3333, 0.1206], ["Si", 0.1667, 0.6667, 0.1608], ["Si", 0.3333, 0.0, 0.1608], ["Si", 0.1667, 0.1667, 0.1608], ["Si", 0.3333, 0.5, 0.1608], ["Si", 0.5, 0.8333, 0.1608], ["Si", 0.5, 0.3333, 0.1608], ["Si", 0.6667, 0.6667, 0.1608], ["Si", 0.8333, 0.0, 0.1608], ["Si", 0.6667, 0.1667, 0.1608], ["Si", 0.8333, 0.5, 0.1608], ["Si", 0.0, 0.8333, 0.1608], ["Si", 0.0, 0.3333, 0.1608], ["C", 1.0, 0.5, 0.1741], ["C", 0.1667, 0.8333, 0.1741], ["C", 0.0, 0.0, 0.1741], ["C", 0.1667, 0.3333, 0.1741], ["C", 0.3333, 0.6667, 0.1741], ["C", 0.3333, 0.1667, 0.1741], ["C", 0.5, 0.5, 0.1741], ["C", 0.6667, 0.8333, 0.1741], ["C", 0.5, 1.0, 0.1741], ["C", 0.6667, 0.3333, 0.1741], ["C", 0.8333, 0.6667, 0.1741], ["C", 0.8333, 0.1667, 0.1741], ["Si", 1.0, 0.5, 0.2144], ["Si", 0.1667, 0.8333, 0.2144], ["Si", 0.0, 0.0, 0.2144], ["Si", 0.1667, 0.3333, 0.2144], ["Si", 0.3333, 0.6667, 0.2144], ["Si", 0.3333, 0.1667, 0.2144], ["Si", 0.5, 0.5, 0.2144], ["Si", 0.6667, 0.8333, 0.2144], ["Si", 0.5, 1.0, 0.2144], ["Si", 0.6667, 0.3333, 0.2144], ["Si", 0.8333, 0.6667, 0.2144], ["Si", 0.8333, 0.1667, 0.2144], ["C", 0.1667, 0.6667, 0.2278], ["C", 0.3333, 0.0, 0.2278], ["C", 0.1667, 0.1667, 0.2278], ["C", 0.3333, 0.5, 0.2278], ["C", 0.5, 0.8333, 0.2278], ["C", 0.5, 0.3333, 0.2278], ["C", 0.6667, 0.6667, 0.2278], ["C", 0.8333, 0.0, 0.2278], ["C", 0.6667, 0.1667, 0.2278], ["C", 0.8333, 0.5, 0.2278], ["C", 0.0, 0.8333, 0.2278], ["C", 0.0, 0.3333, 0.2278], ["H", 0.1667, 0.6667, 0.2506], ["H", 0.3333, 0.0, 0.2506], ["H", 0.1667, 0.1667, 0.2506], ["H", 0.3333, 0.5, 0.2506], ["H", 0.5, 0.8333, 0.2506], ["H", 0.5, 0.3333, 0.2506], ["H", 0.6667, 0.6667, 0.2506], ["H", 0.8333, 0.0, 0.2506], ["H", 0.6667, 0.1667, 0.2506], ["H", 0.8333, 0.5, 0.2506], ["H", 0.0, 0.8333, 0.2506], ["H", 0.0, 0.3333, 0.2506], ["Zn", 0.2752, 0.4902, 0.9393], ["Zn", 0.8826, 0.5344, 0.6417], ["O", 0.149, 0.814, 0.7938], ["Zn", 0.8399, 0.0264, 0.6538], ["O", 0.515, 0.501, 0.746], ["O", 0.6678, 0.8375, 0.6174], ["Hf", 0.975, 0.7914, 0.8261], ["Zn", 0.881, 0.5133, 0.7], ["O", 0.8829, 0.0893, 0.7223], ["O", 0.6647, 0.8324, 0.9658], ["O", 0.4169, 0.338, 0.9058], ["O", 0.4576, 0.0394, 0.812], ["O", 0.1912, 0.9843, 0.6741], ["Zn", 0.9961, 0.3442, 0.641], ["Zn", 0.6357, 0.1559, 0.8372], ["Zn", 0.4935, 0.9107, 0.8794], ["Zn", 0.6824, 0.1874, 0.6449], ["Zn", 0.9884, 0.6636, 0.945], ["O", 0.1014, 0.9889, 0.9065], ["O", 0.6808, 0.0574, 0.8667], ["O", 0.6971, 0.677, 0.907], ["Zn", 0.9141, 0.5251, 0.8809], ["Zn", 0.1737, 0.7919, 0.6879], ["O", 0.5055, 0.6834, 0.6613], ["O", 0.6531, 0.3334, 0.9642], ["O", 0.142, 0.7102, 0.7266], ["O", 0.982, 0.6734, 0.6719], ["O", 0.9911, 0.6928, 0.9052], ["O", 0.834, 0.1807, 0.966], ["Zn", 0.3454, 0.8313, 0.944], ["O", 0.8634, 0.5644, 0.8416], ["O", 0.3788, 0.7594, 0.8504], ["Zn", 0.2046, 0.5617, 0.7896], ["O", 0.2335, 0.5145, 0.6856], ["Zn", 0.1911, 0.0104, 0.7822], ["O", 0.0096, 0.5236, 0.778], ["Hf", 0.6824, 0.6941, 0.6456], ["O", 0.171, 0.3465, 0.6179], ["O", 0.1411, 0.8353, 0.8514], ["O", 0.3301, 0.1641, 0.9645], ["Zn", 0.5141, 0.0386, 0.6936], ["O", 0.5666, 0.748, 0.7214], ["Zn", 0.319, 0.5107, 0.6449], ["O", 0.3339, 0.6636, 0.6179], ["Zn", 0.5151, 0.9212, 0.789], ["O", 0.0737, 0.9256, 0.748], ["O", 0.0168, 0.2112, 0.6671], ["Zn", 0.1592, 0.1765, 0.6406], ["Zn", 0.475, 0.2382, 0.8051], ["O", 0.0797, 0.2708, 0.909], ["Zn", 0.5098, 0.7141, 0.8269], ["O", 0.3425, 0.1807, 0.6182], ["O", 0.5015, 0.0032, 0.619], ["O", 0.8566, 0.8272, 0.855], ["Zn", 0.8173, 0.3401, 0.9448], ["O", 0.9656, 0.1652, 0.8495], ["Zn", 0.1623, 0.0069, 0.9455], ["Zn", 0.8297, 0.4501, 0.8023], ["Zn", 0.6774, 0.5381, 0.8445], ["Zn", 0.3303, 0.0035, 0.6424], ["O", 0.235, 0.48, 0.7521], ["O", 0.6397, 0.5197, 0.6727], ["Zn", 0.6747, 0.9972, 0.9458], ["O", 0.5143, 0.5043, 0.6182], ["O", 0.039, 0.9918, 0.8109], ["Zn", 0.9937, 0.1638, 0.9443], ["Zn", 0.7946, 0.964, 0.8461], ["O", 0.6413, 0.3409, 0.7786], ["Zn", 0.8921, 0.8142, 0.896], ["Zn", 0.4093, 0.7022, 0.6944], ["Zn", 0.693, 0.9493, 0.7259], ["O", 0.8218, 0.6085, 0.7306], ["O", 0.841, 0.3639, 0.6671], ["O", 0.2984, 0.222, 0.7896], ["Hf", 0.5042, 0.3416, 0.6481], ["O", 0.0029, 0.1873, 0.7791], ["Zn", 0.191, 0.1923, 0.8933], ["Zn", 0.673, 0.6765, 0.9463], ["Zn", 0.9901, 0.339, 0.7589], ["Zn", 0.5854, 0.183, 0.7529], ["Zn", 0.4505, 0.6417, 0.7545], ["Zn", 0.4751, 0.8318, 0.6403], ["Zn", 0.317, 0.3434, 0.7553], ["O", 0.1673, 0.8352, 0.9638], ["O", 0.1652, 0.3357, 0.965], ["O", 0.0033, 0.4965, 0.6171], ["O", 0.5796, 0.3105, 0.8412], ["Zn", 0.4488, 0.2929, 0.869], ["O", 0.989, 0.5004, 0.9643], ["Zn", 0.5077, 0.5658, 0.8916], ["O", 0.3728, 0.8488, 0.6765], ["O", 0.1802, 0.4155, 0.8172], ["Zn", 0.6437, 0.6045, 0.7113], ["O", 0.5011, 0.171, 0.6647], ["O", 0.8085, 0.2598, 0.8132], ["Hf", 0.0137, 0.7145, 0.7572], ["O", 0.4407, 0.094, 0.7254], ["O", 0.509, 0.9949, 0.9644], ["Zn", 0.0187, 0.0733, 0.7442], ["O", 0.8307, 0.1659, 0.6194], ["O", 0.6901, 0.0537, 0.6767], ["O", 0.3262, 0.6657, 0.9645], ["Zn", 0.294, 0.8571, 0.8269], ["O", 0.8171, 0.3409, 0.9044], ["O", 0.1668, 0.8497, 0.6197], ["O", 0.3574, 0.8969, 0.9063], ["O", 0.3504, 0.5874, 0.9048], ["Zn", 0.1476, 0.5348, 0.7202], ["O", 0.8275, 0.6647, 0.6184], ["Zn", 0.4861, 0.3287, 0.9434], ["Zn", 0.1869, 0.3149, 0.6937], ["O", 0.0008, 0.0088, 0.9654], ["O", 0.4101, 0.711, 0.7894], ["Zn", 0.8012, 0.0911, 0.7902], ["O", 0.499, 0.5024, 0.9639], ["O", 0.648, 0.0422, 0.7596], ["O", 0.3247, 0.3284, 0.6634], ["O", 0.8338, 0.6702, 0.9656], ["O", 0.9372, 0.3877, 0.7229], ["O", 0.8088, 0.0533, 0.916], ["Zn", 0.8707, 0.2251, 0.6958], ["Hf", 0.8925, 0.2152, 0.8883], ["Hf", 0.1365, 0.2066, 0.8209], ["O", 0.0084, 0.0085, 0.6198], ["Zn", 0.6859, 0.5316, 0.7649], ["Zn", 0.0146, 0.8547, 0.6499], ["O", 0.5245, 0.5694, 0.8488], ["O", 0.6744, 0.913, 0.8127], ["O", 0.6628, 0.3425, 0.6186], ["Zn", 0.1773, 0.8642, 0.8912], ["O", 0.0416, 0.4521, 0.8685], ["O", 0.8378, 0.8529, 0.6665], ["Zn", 0.9911, 0.3647, 0.8319], ["Zn", 0.2428, 0.5843, 0.8725], ["Zn", 0.268, 0.0812, 0.71], ["O", 0.2091, 0.2124, 0.7248], ["O", 0.2554, 0.2129, 0.8536], ["O", 0.8487, 0.6643, 0.7898]]}, "structure_after_r2scan": {"lattice_angstrom": [[9.228, 5.328, 0.0], [-9.228, 5.328, 0.0], [0.0, 0.0, 46.98]], "sites_fractional": [["Si", 0.0026, 0.4992, 0.5828], ["Si", 0.166, 0.8339, 0.5849], ["Si", 0.0011, 0.0001, 0.5843], ["Si", 0.1685, 0.3358, 0.5827], ["Si", 0.3327, 0.6652, 0.5835], ["Si", 0.3356, 0.1674, 0.5828], ["Si", 0.5024, 0.4996, 0.5829], ["Si", 0.6679, 0.8343, 0.5828], ["Si", 0.5002, 0.9991, 0.5837], ["Si", 0.6675, 0.3343, 0.5833], ["Si", 0.8342, 0.6658, 0.5829], ["Si", 0.8332, 0.1649, 0.5839], ["C", 0.1675, 0.6682, 0.5704], ["C", 0.3338, 0.9995, 0.5705], ["C", 0.1677, 0.1669, 0.5705], ["C", 0.3357, 0.5004, 0.5699], ["C", 0.5004, 0.8334, 0.5702], ["C", 0.5015, 0.3335, 0.5696], ["C", 0.6678, 0.667, 0.5699], ["C", 0.835, 0.0004, 0.5703], ["C", 0.6672, 0.1667, 0.5707], ["C", 0.8346, 0.4998, 0.5701], ["C", 0.0001, 0.8335, 0.5706], ["C", 0.9999, 0.3314, 0.5698], ["Si", 0.1668, 0.6673, 0.5301], ["Si", 0.3333, 0.9995, 0.5301], ["Si", 0.1665, 0.1665, 0.53], ["Si", 0.3338, 0.5001, 0.5297], ["Si", 0.4998, 0.8333, 0.5299], ["Si", 0.5002, 0.3333, 0.5296], ["Si", 0.6668, 0.6667, 0.5297], ["Si", 0.8339, 0.0002, 0.53], ["Si", 0.6667, 0.1666, 0.5301], ["Si", 0.8335, 0.4999, 0.5298], ["Si", 0.0, 0.8333, 0.5301], ["Si", 0.9997, 0.3326, 0.5298], ["C", 0.1667, 0.5, 0.5164], ["C", 0.3333, 0.8333, 0.5164], ["C", 0.1667, 1.0, 0.5164], ["C", 0.3333, 0.3333, 0.5164], ["C", 0.5, 0.6667, 0.5164], ["C", 0.5, 0.1667, 0.5164], ["C", 0.6667, 0.5, 0.5164], ["C", 0.8333, 0.8333, 0.5164], ["C", 0.6667, 1.0, 0.5164], ["C", 0.8333, 0.3333, 0.5164], ["C", 0.0, 0.6667, 0.5164], ["C", 0.0, 0.1667, 0.5164], ["Si", 0.1667, 0.5, 0.4761], ["Si", 0.3333, 0.8333, 0.4761], ["Si", 0.1667, 1.0, 0.4761], ["Si", 0.3333, 0.3333, 0.4761], ["Si", 0.5, 0.6667, 0.4761], ["Si", 0.5, 0.1667, 0.4761], ["Si", 0.6667, 0.5, 0.4761], ["Si", 0.8333, 0.8333, 0.4761], ["Si", 0.6667, 1.0, 0.4761], ["Si", 0.8333, 0.3333, 0.4761], ["Si", 0.0, 0.6667, 0.4761], ["Si", 0.0, 0.1667, 0.4761], ["C", 0.1667, 0.6667, 0.4627], ["C", 0.3333, 0.0, 0.4627], ["C", 0.1667, 0.1667, 0.4627], ["C", 0.3333, 0.5, 0.4627], ["C", 0.5, 0.8333, 0.4627], ["C", 0.5, 0.3333, 0.4627], ["C", 0.6667, 0.6667, 0.4627], ["C", 0.8333, 0.0, 0.4627], ["C", 0.6667, 0.1667, 0.4627], ["C", 0.8333, 0.5, 0.4627], ["C", 0.0, 0.8333, 0.4627], ["C", 0.0, 0.3333, 0.4627], ["Si", 0.1667, 0.6667, 0.4225], ["Si", 0.3333, 0.0, 0.4225], ["Si", 0.1667, 0.1667, 0.4225], ["Si", 0.3333, 0.5, 0.4225], ["Si", 0.5, 0.8333, 0.4225], ["Si", 0.5, 0.3333, 0.4225], ["Si", 0.6667, 0.6667, 0.4225], ["Si", 0.8333, 0.0, 0.4225], ["Si", 0.6667, 0.1667, 0.4225], ["Si", 0.8333, 0.5, 0.4225], ["Si", 0.0, 0.8333, 0.4225], ["Si", 0.0, 0.3333, 0.4225], ["C", 1.0, 0.5, 0.4092], ["C", 0.1667, 0.8333, 0.4092], ["C", 0.0, 0.0, 0.4092], ["C", 0.1667, 0.3333, 0.4092], ["C", 0.3333, 0.6667, 0.4092], ["C", 0.3333, 0.1667, 0.4092], ["C", 0.5, 0.5, 0.4092], ["C", 0.6667, 0.8333, 0.4092], ["C", 0.5, 1.0, 0.4092], ["C", 0.6667, 0.3333, 0.4092], ["C", 0.8333, 0.6667, 0.4092], ["C", 0.8333, 0.1667, 0.4092], ["Si", 1.0, 0.5, 0.3689], ["Si", 0.1667, 0.8333, 0.3689], ["Si", 0.0, 0.0, 0.3689], ["Si", 0.1667, 0.3333, 0.3689], ["Si", 0.3333, 0.6667, 0.3689], ["Si", 0.3333, 0.1667, 0.3689], ["Si", 0.5, 0.5, 0.3689], ["Si", 0.6667, 0.8333, 0.3689], ["Si", 0.5, 1.0, 0.3689], ["Si", 0.6667, 0.3333, 0.3689], ["Si", 0.8333, 0.6667, 0.3689], ["Si", 0.8333, 0.1667, 0.3689], ["C", 0.1667, 0.6667, 0.3555], ["C", 0.3333, 0.0, 0.3555], ["C", 0.1667, 0.1667, 0.3555], ["C", 0.3333, 0.5, 0.3555], ["C", 0.5, 0.8333, 0.3555], ["C", 0.5, 0.3333, 0.3555], ["C", 0.6667, 0.6667, 0.3555], ["C", 0.8333, 0.0, 0.3555], ["C", 0.6667, 0.1667, 0.3555], ["C", 0.8333, 0.5, 0.3555], ["C", 0.0, 0.8333, 0.3555], ["C", 0.0, 0.3333, 0.3555], ["H", 0.1667, 0.6667, 0.3327], ["H", 0.3333, 0.0, 0.3327], ["H", 0.1667, 0.1667, 0.3327], ["H", 0.3333, 0.5, 0.3327], ["H", 0.5, 0.8333, 0.3327], ["H", 0.5, 0.3333, 0.3327], ["H", 0.6667, 0.6667, 0.3327], ["H", 0.8333, 0.0, 0.3327], ["H", 0.6667, 0.1667, 0.3327], ["H", 0.8333, 0.5, 0.3327], ["H", 0.0, 0.8333, 0.3327], ["H", 0.0, 0.3333, 0.3327], ["Si", 0.9973, 0.4983, 0.9996], ["Si", 0.1659, 0.8322, 1.0], ["Si", 0.9981, 0.0001, 0.0002], ["Si", 0.1664, 0.3335, 0.9998], ["Si", 0.3319, 0.6661, 0.9998], ["Si", 0.3304, 0.1646, 0.9995], ["Si", 0.4971, 0.499, 0.9993], ["Si", 0.6641, 0.8313, 0.0006], ["Si", 0.5015, 0.9994, 0.9995], ["Si", 0.6629, 0.3333, 0.9994], ["Si", 0.8326, 0.666, 0.0003], ["Si", 0.8331, 0.1689, 0.0011], ["C", 0.1645, 0.6655, 0.0129], ["C", 0.3333, 0.9989, 0.0125], ["C", 0.1656, 0.1663, 0.0134], ["C", 0.3326, 0.5002, 0.013], ["C", 0.4983, 0.8325, 0.0135], ["C", 0.4969, 0.3324, 0.0126], ["C", 0.6649, 0.6646, 0.0131], ["C", 0.8314, 0.0, 0.0133], ["C", 0.6653, 0.1676, 0.0131], ["C", 0.8311, 0.4984, 0.0132], ["C", 0.9999, 0.8336, 0.0131], ["C", 0.0003, 0.3342, 0.0134], ["Si", 0.1661, 0.6663, 0.0533], ["Si", 0.3333, 0.9996, 0.0532], ["Si", 0.1666, 0.1667, 0.0534], ["Si", 0.3333, 0.5, 0.0533], ["Si", 0.4995, 0.8331, 0.0535], ["Si", 0.4994, 0.3332, 0.0532], ["Si", 0.666, 0.6659, 0.0534], ["Si", 0.8331, 0.0, 0.0536], ["Si", 0.6662, 0.1668, 0.0534], ["Si", 0.8328, 0.4994, 0.0534], ["Si", 0.0002, 0.8334, 0.0535], ["Si", 0.0002, 0.3337, 0.0536], ["C", 0.1667, 0.5, 0.0669], ["C", 0.3333, 0.8333, 0.0669], ["C", 0.1667, 1.0, 0.0669], ["C", 0.3333, 0.3333, 0.0669], ["C", 0.5, 0.6667, 0.0669], ["C", 0.5, 0.1667, 0.0669], ["C", 0.6667, 0.5, 0.0669], ["C", 0.8333, 0.8333, 0.0669], ["C", 0.6667, 1.0, 0.0669], ["C", 0.8333, 0.3333, 0.0669], ["C", 0.0, 0.6667, 0.0669], ["C", 0.0, 0.1667, 0.0669], ["Si", 0.1667, 0.5, 0.1072], ["Si", 0.3333, 0.8333, 0.1072], ["Si", 0.1667, 1.0, 0.1072], ["Si", 0.3333, 0.3333, 0.1072], ["Si", 0.5, 0.6667, 0.1072], ["Si", 0.5, 0.1667, 0.1072], ["Si", 0.6667, 0.5, 0.1072], ["Si", 0.8333, 0.8333, 0.1072], ["Si", 0.6667, 1.0, 0.1072], ["Si", 0.8333, 0.3333, 0.1072], ["Si", 0.0, 0.6667, 0.1072], ["Si", 0.0, 0.1667, 0.1072], ["C", 0.1667, 0.6667, 0.1206], ["C", 0.3333, 0.0, 0.1206], ["C", 0.1667, 0.1667, 0.1206], ["C", 0.3333, 0.5, 0.1206], ["C", 0.5, 0.8333, 0.1206], ["C", 0.5, 0.3333, 0.1206], ["C", 0.6667, 0.6667, 0.1206], ["C", 0.8333, 0.0, 0.1206], ["C", 0.6667, 0.1667, 0.1206], ["C", 0.8333, 0.5, 0.1206], ["C", 0.0, 0.8333, 0.1206], ["C", 0.0, 0.3333, 0.1206], ["Si", 0.1667, 0.6667, 0.1608], ["Si", 0.3333, 0.0, 0.1608], ["Si", 0.1667, 0.1667, 0.1608], ["Si", 0.3333, 0.5, 0.1608], ["Si", 0.5, 0.8333, 0.1608], ["Si", 0.5, 0.3333, 0.1608], ["Si", 0.6667, 0.6667, 0.1608], ["Si", 0.8333, 0.0, 0.1608], ["Si", 0.6667, 0.1667, 0.1608], ["Si", 0.8333, 0.5, 0.1608], ["Si", 0.0, 0.8333, 0.1608], ["Si", 0.0, 0.3333, 0.1608], ["C", 1.0, 0.5, 0.1741], ["C", 0.1667, 0.8333, 0.1741], ["C", 0.0, 0.0, 0.1741], ["C", 0.1667, 0.3333, 0.1741], ["C", 0.3333, 0.6667, 0.1741], ["C", 0.3333, 0.1667, 0.1741], ["C", 0.5, 0.5, 0.1741], ["C", 0.6667, 0.8333, 0.1741], ["C", 0.5, 1.0, 0.1741], ["C", 0.6667, 0.3333, 0.1741], ["C", 0.8333, 0.6667, 0.1741], ["C", 0.8333, 0.1667, 0.1741], ["Si", 1.0, 0.5, 0.2144], ["Si", 0.1667, 0.8333, 0.2144], ["Si", 0.0, 0.0, 0.2144], ["Si", 0.1667, 0.3333, 0.2144], ["Si", 0.3333, 0.6667, 0.2144], ["Si", 0.3333, 0.1667, 0.2144], ["Si", 0.5, 0.5, 0.2144], ["Si", 0.6667, 0.8333, 0.2144], ["Si", 0.5, 1.0, 0.2144], ["Si", 0.6667, 0.3333, 0.2144], ["Si", 0.8333, 0.6667, 0.2144], ["Si", 0.8333, 0.1667, 0.2144], ["C", 0.1667, 0.6667, 0.2278], ["C", 0.3333, 0.0, 0.2278], ["C", 0.1667, 0.1667, 0.2278], ["C", 0.3333, 0.5, 0.2278], ["C", 0.5, 0.8333, 0.2278], ["C", 0.5, 0.3333, 0.2278], ["C", 0.6667, 0.6667, 0.2278], ["C", 0.8333, 0.0, 0.2278], ["C", 0.6667, 0.1667, 0.2278], ["C", 0.8333, 0.5, 0.2278], ["C", 0.0, 0.8333, 0.2278], ["C", 0.0, 0.3333, 0.2278], ["H", 0.1667, 0.6667, 0.2506], ["H", 0.3333, 0.0, 0.2506], ["H", 0.1667, 0.1667, 0.2506], ["H", 0.3333, 0.5, 0.2506], ["H", 0.5, 0.8333, 0.2506], ["H", 0.5, 0.3333, 0.2506], ["H", 0.6667, 0.6667, 0.2506], ["H", 0.8333, 0.0, 0.2506], ["H", 0.6667, 0.1667, 0.2506], ["H", 0.8333, 0.5, 0.2506], ["H", 0.0, 0.8333, 0.2506], ["H", 0.0, 0.3333, 0.2506], ["Zn", 0.3024, 0.4951, 0.9422], ["Zn", 0.8754, 0.5219, 0.641], ["O", 0.1508, 0.7901, 0.793], ["Zn", 0.8448, 0.0166, 0.6497], ["O", 0.5189, 0.48, 0.7464], ["O", 0.6702, 0.834, 0.6179], ["Hf", 0.975, 0.7655, 0.8257], ["Zn", 0.8787, 0.4914, 0.6992], ["O", 0.884, 0.0728, 0.7235], ["O", 0.6612, 0.8265, 0.9659], ["O", 0.4194, 0.3195, 0.9052], ["O", 0.4573, 0.0127, 0.8116], ["O", 0.1922, 0.9628, 0.6747], ["Zn", 0.9969, 0.3383, 0.641], ["Zn", 0.6367, 0.1287, 0.8361], ["Zn", 0.4926, 0.8835, 0.8795], ["Zn", 0.6801, 0.1753, 0.6448], ["Zn", 0.9875, 0.6576, 0.9453], ["O", 0.1008, 0.9682, 0.9064], ["O", 0.6793, 0.0302, 0.866], ["O", 0.6977, 0.6613, 0.9073], ["Zn", 0.9182, 0.504, 0.881], ["Zn", 0.1736, 0.766, 0.6859], ["O", 0.5055, 0.6731, 0.6607], ["O", 0.6552, 0.3323, 0.9641], ["O", 0.1459, 0.6885, 0.7259], ["O", 0.9791, 0.6564, 0.6719], ["O", 0.9909, 0.6723, 0.905], ["O", 0.8346, 0.1755, 0.9658], ["Zn", 0.3451, 0.8301, 0.9446], ["O", 0.8639, 0.538, 0.8409], ["O", 0.3786, 0.7326, 0.8504], ["Zn", 0.2039, 0.5312, 0.7887], ["O", 0.2348, 0.4984, 0.6854], ["Zn", 0.1932, 0.9864, 0.7819], ["O", 0.0116, 0.4998, 0.7772], ["Hf", 0.6839, 0.6866, 0.6457], ["O", 0.1707, 0.343, 0.6179], ["O", 0.1406, 0.8073, 0.8509], ["O", 0.328, 0.16, 0.9644], ["Zn", 0.5104, 0.0262, 0.6933], ["O", 0.5678, 0.7275, 0.7214], ["Zn", 0.3216, 0.5036, 0.6439], ["O", 0.3337, 0.6597, 0.618], ["Zn", 0.5147, 0.8945, 0.7884], ["O", 0.0844, 0.9073, 0.7463], ["O", 0.0162, 0.1998, 0.6665], ["Zn", 0.1611, 0.1728, 0.639], ["Zn", 0.4751, 0.2134, 0.8051], ["O", 0.0753, 0.246, 0.9078], ["Zn", 0.508, 0.6872, 0.8265], ["O", 0.3421, 0.1744, 0.6181], ["O", 0.5005, 0.9975, 0.6193], ["O", 0.8575, 0.8029, 0.8544], ["Zn", 0.8183, 0.3343, 0.9448], ["O", 0.9659, 0.1398, 0.8491], ["Zn", 0.16, 0.0002, 0.9457], ["Zn", 0.8338, 0.4252, 0.8017], ["Zn", 0.6773, 0.5094, 0.8435], ["Zn", 0.329, 0.9972, 0.642], ["O", 0.2372, 0.4559, 0.7513], ["O", 0.6419, 0.5107, 0.6725], ["Zn", 0.6739, 0.9927, 0.9462], ["O", 0.5138, 0.4978, 0.6183], ["O", 0.0395, 0.9659, 0.8101], ["Zn", 0.9981, 0.1629, 0.945], ["Zn", 0.7943, 0.9395, 0.8453], ["O", 0.6424, 0.3166, 0.7788], ["Zn", 0.8922, 0.7931, 0.8956], ["Zn", 0.411, 0.6853, 0.6945], ["Zn", 0.6928, 0.9312, 0.7232], ["O", 0.8242, 0.5867, 0.7304], ["O", 0.8393, 0.3503, 0.6666], ["O", 0.3006, 0.1978, 0.7891], ["Hf", 0.5049, 0.3328, 0.648], ["O", 0.0041, 0.1634, 0.779], ["Zn", 0.1889, 0.1712, 0.8928], ["Zn", 0.6743, 0.6749, 0.9462], ["Zn", 0.9872, 0.3104, 0.7578], ["Zn", 0.5829, 0.1568, 0.7534], ["Zn", 0.4514, 0.6189, 0.7542], ["Zn", 0.4766, 0.825, 0.6403], ["Zn", 0.3208, 0.3199, 0.7544], ["O", 0.1666, 0.8306, 0.9639], ["O", 0.1664, 0.3341, 0.965], ["O", 0.0029, 0.4911, 0.6173], ["O", 0.5791, 0.2824, 0.8413], ["Zn", 0.4489, 0.2664, 0.8691], ["O", 0.9882, 0.4953, 0.9644], ["Zn", 0.5109, 0.5454, 0.8909], ["O", 0.3753, 0.8328, 0.6772], ["O", 0.1816, 0.3894, 0.8171], ["Zn", 0.6464, 0.5856, 0.7117], ["O", 0.5028, 0.1627, 0.6648], ["O", 0.8109, 0.2344, 0.8125], ["Hf", 0.0178, 0.6914, 0.7562], ["O", 0.4364, 0.0718, 0.7263], ["O", 0.5089, 0.9942, 0.9644], ["Zn", 0.0203, 0.0511, 0.7439], ["O", 0.8294, 0.16, 0.6193], ["O", 0.6889, 0.038, 0.6775], ["O", 0.3285, 0.6648, 0.9648], ["Zn", 0.2942, 0.8294, 0.8266], ["O", 0.8168, 0.3202, 0.9044], ["O", 0.1641, 0.8455, 0.6197], ["O", 0.3586, 0.8803, 0.9057], ["O", 0.3578, 0.5725, 0.905], ["Zn", 0.1453, 0.5098, 0.72], ["O", 0.8274, 0.6596, 0.6184], ["Zn", 0.4872, 0.321, 0.9435], ["Zn", 0.1884, 0.2961, 0.6932], ["O", 0.0002, 0.0044, 0.9654], ["O", 0.4084, 0.6846, 0.7893], ["Zn", 0.8013, 0.0638, 0.7889], ["O", 0.494, 0.4978, 0.9635], ["O", 0.6466, 0.0166, 0.759], ["O", 0.3249, 0.3175, 0.6629], ["O", 0.8339, 0.6678, 0.9655], ["O", 0.935, 0.3646, 0.7224], ["O", 0.804, 0.0341, 0.9162], ["Zn", 0.871, 0.2037, 0.6952], ["Hf", 0.8872, 0.1906, 0.8881], ["Hf", 0.1369, 0.1804, 0.8205], ["O", 0.0051, 0.0049, 0.6196], ["Zn", 0.6896, 0.5075, 0.7647], ["Zn", 0.0153, 0.8431, 0.6506], ["O", 0.5276, 0.5447, 0.8482], ["O", 0.6751, 0.8856, 0.8117], ["O", 0.6636, 0.3383, 0.6186], ["Zn", 0.1768, 0.8446, 0.8908], ["O", 0.0421, 0.4282, 0.868], ["O", 0.8403, 0.8454, 0.6663], ["Zn", 0.9922, 0.3377, 0.8318], ["Zn", 0.2424, 0.5578, 0.8734], ["Zn", 0.2521, 0.0424, 0.7125], ["O", 0.2083, 0.1917, 0.7242], ["O", 0.2562, 0.1859, 0.8533], ["O", 0.8523, 0.6409, 0.7892]]}, "definitions": "The barrier for holes is the channel's valence edge less the insulator's, and that for electrons is the insulator's conduction edge less the channel's. By our own rule, the glass's valence edge passes over one filled level for every 20 anions, which in oxides usually puts it 0.2 to 0.7 eV under the highest, and with nitrogen can put it further. Its conduction edge passes over up to as many empty levels that are spread over fewer than ten atoms.", "run_times": ["r²SCAN and HSE06 on the channel's crystal (8 atoms): 8 s on 16 vCPUs (Intel Xeon).", "melt, quench and vibrations of the glass with PET-MAD, 6 runs (134 atoms): 1,139 to 3,505 s each on 4 vCPUs (AMD EPYC, Intel Xeon).", "r²SCAN relaxation of the glass in the DFT code, 6 runs (134 atoms): 157 to 312 s each on 16 vCPUs (AMD EPYC, Intel Xeon).", "levels of the glass in the DFT code, once with HSE06 and twice with dielectric-dependent PBE0, 6 runs (134 atoms): 590 to 1,061 s each on 16 vCPUs (AMD EPYC, Intel Xeon).", "melt and quench of the insulator on the channel with PET-MAD, 10 runs (306 atoms): 820 to 2,465 s each on 16 vCPUs (AMD EPYC, Intel Xeon).", "r²SCAN relaxation of the stack in the DFT code, 10 runs (402 atoms): 261 to 783 s each on 16 vCPUs (AMD EPYC, Intel Xeon)."]}